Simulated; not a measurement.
{"formula": "Hg3MnTe4", "space_group": "P-43m", "property": "magnetic ground state among collinear orders", "method": {"name": "r²SCAN+rVV10", "program": "dft", "known_error": "On insulators without a U in our tests, it told rightly whether a magnet has a net moment or is an antiferromagnet in 124 of 135, missed measured ordered moments by 0.4 μB on average, and gave an order to 9 of 22 that really have none. Its competing phases and elements may have used any of our builds. Put on one zero, their energies agreed within 0.13 meV per atom in nine of ten, but about one magnetic run in fifty ended in another state."}, "notes": ["The moments are spins alone, and a site's is that within a sphere whose radius is about 0.4 of its atom's shortest bond.", "The values with spin–orbit coupling rest on a further run, with no atom moved and the spins started along c. All the others leave it out.", "The ground state's band edges weren't searched for again with spin–orbit coupling, so its gap with that may be too wide. The ground state's two gaps alone don't show whether spin–orbit coupling has inverted the bands.", "Without a U, the gap in r²SCAN+rVV10 of a compound with moments on an open d shell can be several times too narrow.", "With spin–orbit coupling a gap in r²SCAN+rVV10 is usually too narrow, unless the bands are inverted, so it needn't be nearer the real one than the gap without."], "caution": "Some of these results are doubtful; see the notes after them.", "values": {"magnetic_order": "antiferromagnetic", "kind_of_order_is_decided_in_this_method": true, "net_moment_μB_per_formula_unit": 0.0, "site_moments_μB": {"Mn": [4.35, -4.35]}, "with_spin_orbit": {"sizes_of_spin_moments_μB": {"Mn": 4.34}}, "without_it_on_the_same_k_points": {"sizes_of_spin_moments_μB": {"Mn": 4.35}}, "list_of_orders": [{"order": "the ground state's order (spins opposed in 1/3 of the Mn–Mn pairs at 6.46 Å)", "energy_meV_per_magnetic_atom": -21}, {"order": "spins opposed in 2/3 of the Mn–Mn pairs at 6.46 Å", "energy_meV_per_magnetic_atom": -21}, {"order": "spins opposed in all of the Mn–Mn pairs at 6.46 Å", "energy_meV_per_magnetic_atom": -4.9}, {"order": "parallel spins", "energy_meV_per_magnetic_atom": 0}]}, "structure": {"cell": {"a": 6.463}, "sites": [["Hg", "3c", 0, 0.5, 0.5], ["Mn", "1a", 0, 0, 0], ["Te", "4e", 0.2432, 0.2432, 0.2432]], "relaxed_in": "r²SCAN+rVV10", "starting_structure": "a calculated one, made by putting other elements into a structure from the Materials Project or the Crystallography Open Database and relaxing it with the learned potential PET-OMat"}, "ground_state": {"method": "r²SCAN+rVV10", "program": "dft", "energy_above_hull_meV_per_atom": 13}, "notes_on_the_results": {"notes": ["By their coarse meshes of k-points, the list's energies can be several meV off.", "Spins are opposed in 1/3 of the Mn–Mn pairs at 6.46 Å and in 2/3 at 9.14 Å. The spins form alternating (100) layers, 6.5 Å apart. With its spins parallel, the net moment is 5.00 μB per formula unit, which counts the spin outside the spheres too.", "This is the lowest state found from four collinear starts. The list's distances and energies, per Mn, are from rougher runs with fewer k-points, on the structure relaxed from parallel spins. With the full k-points, and relaxed only where that promised a gain, this state lies 21 meV per Mn below parallel spins. Relaxing this order promised next to no gain, so its structure is the one to which the parallel start relaxed. In the list, the state at 0 is a metal."]}}